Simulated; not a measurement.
{"formula": "CrRu5Si4", "space_group": "P4/mmm", "property": "Bader charges", "method": {"name": "r²SCAN, with Bader's analysis of the density", "program": "our DFT code", "known_error": "In our tests on over 100 crystals, our DFT code's and VASP's mean charges of an element differed by 0.01 e in the median, and by about 0.3 e at most, in perchlorates, where our DFT code's match a calculation with all the electrons."}, "notes": ["Sites are numbered by element in the order of the structure's list, and are given only where an element's atoms differ by 0.05 e or more.", "A Bader charge is not an oxidation state: in a salt it's usually smaller, and in an alloy it also counts how the atoms share the space.", "Our own script averages the atoms' charges, and gives any maximum of the density on a bond between two like atoms of a non-metal or metalloid to those atoms.", "Electrons between the atoms, as in an electride, count as an atom's unless the density has a maximum there.", "The remaining notes are on the crystal's structure and ground state.", "r²SCAN puts the magnetic metals Cr, Fe and Co too low in energy beside many of their compounds, so one that has been made can seem unstable, most of all where that element is among its competing phases.", "r²SCAN can give a metal moments that are too large, or that the real one lacks, and can choose the wrong order."], "values": {"mean_charges_e": {"Cr": 0.83, "Ru": -0.82, "Si": 0.82}, "charges_of_unlike_sites_e": {"Ru1": -0.76, "Ru2": -0.9, "Ru3": -0.78}, "mean_basin_volumes_Å3": {"Cr": 10.3, "Ru": 15.5, "Si": 9.4}}, "structure": {"cell": {"a": 2.905, "c": 14.9}, "sites": [["Cr", "1a", 0, 0, 0], ["Ru", "1d", 0.5, 0.5, 0.5], ["Ru", "2h", 0.5, 0.5, 0.1131], ["Ru", "2h", 0.5, 0.5, 0.3056], ["Si", "2g", 0, 0, 0.2025], ["Si", "2g", 0, 0, 0.4013]], "relaxed_in": "r²SCAN", "starting_structure": "a calculated one from the Alexandria database"}, "ground_state": {"method": "r²SCAN", "program": "our DFT code", "energy_above_hull_meV_per_atom": 58, "magnetic_order": "antiferromagnetic"}, "run_times": {"this_property": ["Our DFT code, r²SCAN single point with Bader charges (20 atoms, 576 k-points, spin-polarised): 40 s on 16 vCPUs (AMD EPYC)."]}}